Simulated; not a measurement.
{"formula": "Rb2HfIBr5", "space_group": "I4mm", "property": "relaxed structure and formation energy", "method": {"name": "r²SCAN+rVV10", "program": "dft"}, "notes": ["A learned potential took the relaxation's first steps, and DFT finished it. No distortion of lower symmetry was looked for, except any that an order of spins or orbitals brings, so the crystal may be unstable against one.", "The values with spin–orbit coupling rest on a further run, with no atom moved. All the others leave it out.", "The hull is built from a list of measured and predicted phases of these elements, in the same method. Most of those were relaxed by a learned potential and then loosely by DFT, which in a few left the potential's cell as it was.", "In our tests the cohesive energies of 22 transition metals missed by 0.4 eV per atom on average, and a compound carries its elements' errors in proportion.", "A label such as Br1 counts that element's sites, in the structure's order.", "The formation energy is relative to bcc Rb, hcp Hf, solid I₂ and solid Br₂.", "Our list of phases has no other structure of this formula, so none was compared.", "The gap of a halide in r²SCAN+rVV10 is typically 25 to 35% too narrow, by our tests.", "With spin–orbit coupling a gap in r²SCAN+rVV10 is usually too narrow, so it needn't be nearer the real one than the gap without."], "values": {"formation_energy_eV_per_atom": -1.776, "energy_above_hull_meV_per_atom": 8, "cohesive_energy_eV_per_atom": 3.69, "band_gap_eV": 3.01, "gap_is_direct": true, "least_direct_gap_eV": 3.01, "density_g_per_cm3": 4.68, "volume_Å3_per_atom": 34.56, "magnetic_order": "none", "formation_energy_with_spin_orbit_eV_per_atom": -1.77, "band_gap_with_spin_orbit_eV": 2.7, "least_direct_gap_with_spin_orbit_eV": 2.7, "dimensions_of_bonding": 3, "is_polar": true, "nearest_neighbours_Å": {"Hf–Br": 2.6, "Hf–I": 2.86, "Rb–I": 3.77}, "neighbours": {"Rb": "2 I at 3.77 Å and 10 Br (2 at 3.77, 4 at 3.80 and 4 at 3.84 Å) [RbI₂Br₁₀ cuboctahedron]", "Hf": "5 Br (4 at 2.60 and 1 at 2.61 Å) and 1 I at 2.86 Å [HfBr₅I octahedron]", "I": "1 Hf at 2.86 Å and 4 Rb at 3.77 Å", "Br1": "1 Hf at 2.61 Å and 4 Rb at 3.77 Å", "Br2": "1 Hf at 2.60 Å and 4 Rb (2 at 3.80 and 2 at 3.84 Å)"}, "lowest_mixture_of_other_formulas": [{"formula": "Rb2HfBr6", "space_group": "Fm-3m", "share_of_atoms": 0.833, "formation_energy_eV_per_atom": -1.863, "structure_is_by_analogy": true}, {"formula": "Rb2HfI6", "space_group": "P2_1/c", "share_of_atoms": 0.167, "formation_energy_eV_per_atom": -1.39, "structure_is_from": "Alexandria"}], "energy_above_that_mixture_meV_per_atom": 8}, "structure": {"cell": {"a": 7.542, "c": 10.939}, "sites": [["Rb", "4b", 0, 0.5, 0], ["Hf", "2a", 0, 0, 0.2471], ["I", "2a", 0, 0, 0.5083], ["Br", "2a", 0, 0, 0.0088], ["Br", "8c", 0.2438, 0.2438, 0.2525]], "relaxed_in": "r²SCAN+rVV10", "before_relaxation": {"source": "a calculated one from the Alexandria database", "space_group": "I4mm", "cell": {"a": 7.806, "c": 11.261}, "sites": [["Rb", "4b", 0, 0.5, 0], ["Hf", "2a", 0, 0, 0.2479], ["I", "2a", 0, 0, 0.5046], ["Br", "2a", 0, 0, 0.0152], ["Br", "8c", 0.2372, 0.2372, 0.2524]]}}, "notes_on_the_results": {"notes": ["No moments survive from a start with parallel spins.", "The band gap is direct, at Γ."], "on_the_method": {"known_error": "On compounds with a large volume per atom in our tests, it missed measured formation enthalpies by 0.06 eV per atom and volumes by 1.7% on average. Its competing phases and elements may have used any of our builds. Put on one zero, their energies agreed within 0.13 meV per atom in nine of ten, but about one magnetic run in fifty ended in another state."}}, "run_times": {"relaxation_and_ground_state": ["The learned potential PET-MAD, first guess at the structure, which DFT may not use (9 atoms): 9 s on 4 vCPUs (Intel Xeon).", "r²SCAN+rVV10 single point, 3 runs (9 atoms): from 9 s (3×3×3 k-mesh) to 15 s (3×3×3 k-mesh, spin-polarised) on 4 vCPUs (Intel Xeon), summing to 37 s.", "r²SCAN+rVV10 relaxation (9 atoms, 3×3×3 k-mesh, 7 steps): 18 s on 4 vCPUs (Intel Xeon).", "r²SCAN+rVV10 single point with band energies, 2 runs (9 atoms, 3×3×3 k-mesh): 10 s (bands at 3 k-points) and 35 s (bands at 42 k-points) on 4 vCPUs (Intel Xeon).", "r²SCAN+rVV10+SOC single point with band energies, 2 runs (9 atoms, 3×3×3 k-mesh): 8 s (bands at 8 k-points) and 12 s (with a search for the band edges over many further k-points) on 16 vCPUs.", "Together these used 13 vCPU-minutes."]}}